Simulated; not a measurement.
{"formula": "Ga2GeSe", "space_group": "I-42d", "property": "surface energy and band edges", "of": {"face": "(0 0 1)", "termination": "half a plane of Ga, with GeSe at 1.45 Å beneath it as cut"}, "method": {"name": "r²SCAN on a slab, with HSE06 for the band edges that are marked so", "program": "dft", "known_error": "In our tests on ten faces, ionisation energies were on average 0.4 eV off in HSE06 and 0.8 in r²SCAN, and up to 1.1 and 1.7 too low (MgO), and seven faces' affinities 0.3 and 0.4 eV off on average, and up to 0.9 and 1.2; the surface energy is untested."}, "notes": ["The cut leaves half of one plane on each side, and a face that ends in a whole plane can have very different values.", "The cut breaks 6.1 Ga–Ge (2.42 Å) and 6.1 Ga–Se (2.56 Å) bonds per nm², for the two new faces together.", "The slab is bare and stoichiometric. A learned potential (PET-OMat) chose its cut and starting positions, from which r²SCAN relaxed it, with its middle held. A reconstruction may have been missed."], "caution": "Some of these results are doubtful; see the notes after them.", "values": {"surface_energy_J_per_m2": 0.84, "ionisation_energy_eV": 4.86, "electron_affinity_eV": 4.02, "ionisation_energy_hse06_eV": 5.01, "electron_affinity_hse06_eV": 3.81, "gap_at_face_eV": 0.84, "tensile_surface_stress_averaged_over_directions_N_per_m": 0.2, "outer_atoms_move_out_from_slab_middle_A": {"Ga": -1.19}}, "structure": {"cell": {"a": 5.728, "c": 11.579}, "sites": [["Ga", "8d", 0.2283, 0.25, 0.125], ["Ge", "4a", 0, 0, 0], ["Se", "4b", 0, 0, 0.5]], "relaxed_in": "r²SCAN", "starting_structure": "a calculated one from the Alexandria database", "slab": {"atoms": 32, "thickness_A": 23.2, "surface_cell": {"a": 5.73, "b": 5.73, "gamma": 90.0}}}, "ground_state": {"method": "r²SCAN", "program": "dft", "energy_above_hull_meV_per_atom": 0, "magnetic_order": "none"}, "notes_on_the_results": {"notes": ["Relaxing moves Ga atoms by up to 1.2 Å, so the values are of a face that has rearranged, and may no longer end as it was cut.", "The remaining notes are on the crystal's structure and ground state.", "At its size, the gap in r²SCAN is typically 20 to 40% too narrow, by our tests, and can be under half the real one."]}, "run_times": {"this_property": ["The learned potential PET-OMat, first guess at the structure, which DFT may not use (8 atoms): 14 s on 4 vCPUs (AMD EPYC).", "The learned potential PET-OMat, screening and relaxations of candidate slabs, 3 runs (at most 128 atoms): from 66 s (1 face) to 5.5 min (13 faces) on 16 vCPUs, summing to 8.0 min.", "r²SCAN relaxation in a fixed cell, 8 runs (cell with vacuum): from 25 s (24 atoms, 16 k-points, 4 steps) to 2.9 min (48 atoms, 12 k-points, 11 steps) on 16 vCPUs (AMD EPYC), summing to 12 min.", "r²SCAN single point, 9 runs: from 16 s (8 atoms, 144 k-points) to 2.6 min (8 atoms, 1,040 k-points) on 4 vCPUs (AMD EPYC), summing to 7.4 min.", "r²SCAN single point, 14 runs: from 16 s (24 atoms, 25 k-points, cell with vacuum) to 5.6 min (64 atoms, 48 k-points, cell with vacuum) on 16 vCPUs (AMD EPYC), summing to 18 min.", "r²SCAN single point with band energies, 4 runs (cell with vacuum): from 54 s (32 atoms, 25 k-points, bands at 28 k-points) to 2.4 min (64 atoms, 15 k-points, bands at 18 k-points) on 16 vCPUs (AMD EPYC), summing to 6.7 min.", "r²SCAN single point with band energies, 2 runs (8 atoms, bands at 1 k-point): 8 s (75 k-points) and 8 s (5×5×5 k-mesh) on 4 vCPUs (AMD EPYC).", "HSE06 single point with band energies (8 atoms, 75 k-points, bands at 1 k-point): 27 s on 16 vCPUs (AMD EPYC).", "HSE06 single point, 3 runs (cell with vacuum): from 5.8 min (24 atoms, 9 k-points) to 58 min (48 atoms, 6 k-points) on 16 vCPUs (AMD EPYC), summing to 71 min.", "HSE06 single point (48 atoms, 6 k-points, cell with vacuum): 34 min on 32 vCPUs (AMD EPYC).", "Together these used 50 vCPU-hours.", "These runs were for 5 cuts of its faces together."]}}